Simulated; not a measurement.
{"formula": "Cu2MoBr6", "space_group": "C2/m", "property": "band gap", "method": {"name": "HSE06, without phonons or spin–orbit coupling", "program": "dft", "known_error": "In our tests on 44 magnetic insulators of 3d metals, HSE06 missed the measured gap, mostly an edge of absorption, by 0.7 eV on average, and was usually too wide."}, "notes": ["Whether the gap is direct is judged in the zone of the magnetic cell, which is twice as large as the crystal's primitive cell and folds its bands.", "An atomic sphere holds only a third to three quarters of a 4d or 5d ion's spin.", "The remaining notes are on the crystal's structure and ground state.", "r²SCAN binds monovalent Cu in halides too weakly against divalent Cu and the metal, by 0.3 to 0.5 eV for each Cu atom in our tests against measurement. So it makes the real CuCl, CuBr and CuI unstable, and halides with less Cu too stable.", "r²SCAN+U+rVV10 can choose the wrong magnetic order, or give one to a crystal that really has none."], "caution": "The crystal's structure or ground state is in some doubt; see the notes after the results.", "values": {"band_gap_eV": 0.19, "gap_type": "direct", "least_direct_gap_eV": 0.19, "sizes_of_the_largest_moments_within_atomic_spheres_μB": {"Mo": 2.25, "Cu": 0.54}}, "structure": {"cell": {"a": 6.501, "b": 11.625, "c": 6.454, "beta": 105.29}, "sites": [["Cu", "4g", 0, 0.127, 0], ["Mo", "2c", 0, 0, 0.5], ["Br", "4i", 0.2718, 0, 0.2651], ["Br", "8j", 0.2109, 0.1613, 0.7562]], "relaxed_in": "r²SCAN+U+rVV10 (U = 2.7 eV on Mo)", "starting_structure": "a calculated one from the Alexandria database"}, "ground_state": {"method": "r²SCAN+U+rVV10", "program": "dft", "energy_above_hull_meV_per_atom": 56, "band_gap_eV": 0.0, "magnetic_order": "ferrimagnetic", "kind_of_order_is_decided_in_this_method": false}, "notes_on_the_results": {"notes": ["Both edges belong to the minority spin.", "The remaining notes are on the crystal's structure and ground state.", "The crystal's relaxation moved far from the starting structure.", "The crystal's relaxation began in space group C2/c with 18 atoms in the primitive cell, and ended within 0.03 Å of the higher symmetry of space group C2/m.", "The magnetic order is undecided, since the lowest states are too close to rank with confidence.", "The crystal comes out as a metal with its U, which suits insulators: a U favours moments, and an order of charges or orbitals that would open a gap can be missed."]}, "run_times": {"this_property": ["HSE06 single point with band energies, 3 runs (18 atoms, 36 k-points, spin-polarised): from 60 min (bands at 5 k-points) to 97 min (bands at 13 k-points) on 32 vCPUs (Intel Xeon), summing to 4.2 h.", "PBEsol+U single point, 6 runs (18 atoms, 9 k-points, spin-polarised): 17 to 34 s each on 4 vCPUs (Intel Xeon), summing to 2.5 min.", "PBEsol+U search for the lowest filling of the orbitals (18 atoms, 9 k-points, spin-polarised, light settings): 3.3 min on 4 vCPUs (Intel Xeon).", "Together these used 135 vCPU-hours."]}}